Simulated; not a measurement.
{"formula": "Ta4SiB", "space_group": "P4/mcc", "property": "electric field gradients and quadrupole couplings", "method": {"name": "r²SCAN", "program": "dft", "known_error": "In our tests on 74 crystals, 83 quadrupole couplings of various elements lay typically 10% from the measured ones, and within 25% four times in five, though small ones can be far off."}, "notes": ["The gradients are for atoms at rest. Vzz is the tensor's principal value of largest size. A coupling is the size of eQVzz/h, for the isotope's tabulated quadrupole moment Q (Stone, IAEA, INDC(NDS)-0833, 2021).", "Spin–orbit coupling is left out, which can move the gradients at and beside Ta. In our tests it moved some heavy elements' by next to nothing, and Bi's in Bi₂Se₃ by over half."], "caution": "Some of these results are doubtful; see the notes after them.", "structure": {"cell": {"a": 5.971, "c": 4.973}, "sites": [["Ta", "8m", 0.1802, 0.3517, 0], ["Si", "2a", 0, 0, 0.25], ["B", "2c", 0.5, 0.5, 0.25]], "relaxed_in": "r²SCAN", "starting_structure": "a calculated one, made by putting other elements into a structure from the Materials Project or the Crystallography Open Database and relaxing it with the learned potential PET-OMat"}, "values": {"sites": {"Ta": {"Vzz_1e21_V_per_m2": 7.11, "asymmetry": 0.41, "isotope": "181Ta", "quadrupole_coupling_size_MHz": 545, "highest_NQR_line_MHz": 115}, "Si": {"Vzz_1e21_V_per_m2": 4.04, "asymmetry": 0.0}, "B": {"Vzz_1e21_V_per_m2": 1.19, "asymmetry": 0.0, "Vzz_axis": "along c (towards a neighbouring B)", "isotope": "11B", "quadrupole_coupling_size_MHz": 1.16, "highest_NQR_line_MHz": 0.582}}}, "ground_state": {"method": "r²SCAN", "program": "dft", "energy_above_hull_meV_per_atom": 13, "magnetic_order": "none"}, "notes_on_the_results": {"notes": ["By Löwdin's projections, B's p orbital along the axis of Vzz holds 0.75 electrons, and the two across it 0.99 each on average. These counts move charge from anions to cations, so they compare only between sites with like neighbours, and to about 0.03 electron. In our tests such counts followed large changes of a gradient, but not always those of about 10%.", "At Ta and Si, a coarser mesh of k-points may change the gradient by up to a quarter, or by 0.04 × 10²¹ V/m² where it is small."]}, "run_times": {"this_property": ["r²SCAN single point with electric field gradients (12 atoms, 1,024 k-points): 8 s on 16 vCPUs (AMD EPYC).", "r²SCAN single point with electric field gradients (12 atoms, 490 k-points): 10 s on 4 vCPUs (AMD EPYC).", "r²SCAN single point (12 atoms, 490 k-points): 20 s on 4 vCPUs (AMD EPYC).", "Together these used 4.1 vCPU-minutes."]}}